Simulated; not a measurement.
{"formula": "MnFeSi", "space_group": "P3m1", "property": "orbital make-up of the electronic states", "method": {"name": "r²SCAN, with Löwdin's projections of the states", "program": "our DFT code", "known_error": "In our tests on 61 crystals, our DFT code and VASP agreed within 0.05 eV on a centre and 1 point on a share nine times in ten, but another choice of orbitals often changes a share by 10 to 60% of itself, and typically moves a centre by 0.1 eV, or by 0.3 for an early metal's d and 0.7 for a metal's p."}, "notes": ["Our DFT code projects the states on free atoms' orbitals, made orthogonal by Löwdin's method, and our own script averages over energy, so counts and shares are approximate.", "A shell's centre is the mean energy of the middle 80% of its filled states, over all its element's atoms, and its marks are the means around their 10% and 90% points. Its count includes its share of the bonds, so a formally empty shell has one too.", "Energies are from the Fermi level, and states are counted down to −12 eV, or −17 for Si 3p. A shell may have gaps between its marks, so its centre is a mean and needn't be a level. Weight in a distant band can pull a mark far out, and the centre too.", "Densities of states are of both spins, and are converged to about 5%, except beside narrow peaks and in dips. Those at the Fermi level are averaged over about 0.1 eV, so beside a steep edge they take in its tail.", "The rest of the states lies in shells that aren't named, such as most elements' outer s, or in no orbital, as between the atoms. Most metals' empty p shells aren't projected on, so their neighbours' counts and shares take in part of that weight.", "The remaining notes are on the crystal's structure and ground state.", "r²SCAN puts the magnetic metals Cr, Fe and Co too low in energy beside many of their compounds, so one that has been made can seem unstable, most of all where that element is among its competing phases.", "r²SCAN can give a metal moments that are too large, or that the real one lacks, and can choose the wrong order."], "caution": "The crystal's structure or ground state is in some doubt; see the notes after the results.", "structure": {"cell": {"a": 3.913, "c": 4.825}, "sites": [["Mn", "1a", 0, 0, 0], ["Mn", "1b", "1/3", "2/3", 0.166], ["Fe", "1a", 0, 0, 0.4995], ["Fe", "1c", "2/3", "1/3", 0.823], ["Si", "1b", "1/3", "2/3", 0.6713], ["Si", "1c", "2/3", "1/3", 0.3283]], "relaxed_in": "r²SCAN", "starting_structure": "a calculated one from the Alexandria database"}, "values": {"filled_shells": {"Mn 3d": {"electrons_per_atom": 5.9, "centre_eV": -2.56, "lower_mark_eV": -5.0, "upper_mark_eV": -0.8}, "Fe 3d": {"electrons_per_atom": 7.1, "centre_eV": -2.01, "lower_mark_eV": -4.7, "upper_mark_eV": -0.7}, "Si 3p": {"electrons_per_atom": 3.0, "centre_eV": -4.94, "lower_mark_eV": -8.3, "upper_mark_eV": -2.1}}, "states_at_the_fermi_level_per_eV_per_atom": 0.32, "mean_states_per_eV_per_atom_in_ranges_from_the_fermi_level": {"−1.5 to 0 eV": 1.18, "−0.3 to 0 eV": 0.35, "0 to 0.3 eV": 0.32, "0 to 1.5 eV": 0.62}, "shares_at_the_fermi_level_percent": {"Fe 3d": 46, "Mn 3d": 45, "Si 3p": 4, "the rest": 5}, "states_at_the_fermi_level_per_eV_per_atom_of_its_element": {"Mn 3d": 0.44, "Fe 3d": 0.45, "Si 3p": 0.037}}, "ground_state": {"method": "r²SCAN", "program": "our DFT code", "energy_above_hull_meV_per_atom": 133, "magnetic_order": "ferrimagnetic", "kind_of_order_is_decided_in_this_method": false}, "notes_on_the_results": {"notes": ["Within 1.5 eV of the Fermi level the density of states, per eV and atom and averaged over about 0.1 eV, is highest (1.94) at −1.15 eV. It stays above half of that from −2.08 to −0.68 eV. Within 1.5 eV of the Fermi level it is lowest (0.27) at +0.15 eV.", "The remaining notes are on the crystal's structure and ground state.", "The crystal lies 133 meV per atom above another structure of this formula, one built by analogy with a form of MnNiSi, in space group Pnma.", "The magnetic order is undecided, since the lowest states are too close to rank with confidence."]}, "run_times": {"this_property": ["Our DFT code, r²SCAN single point with density of states (6 atoms, 968 k-points, 5,054-point k-mesh for the density of states, spin-polarised): 37 s on 16 vCPUs (AMD EPYC)."]}}